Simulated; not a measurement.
{"fragment": "CH3CH2CHC", "formula": "C4H6", "face": "γ-TiAl(110)", "about": "Part of a network of reactions for the thermal atomic layer deposition of TiAl on itself. The slab was cut from the crystal at rev-vdW-DF2's lattice (a = 2.808, c = 4.064 Å), and is 8.4 Å thick, with its lowest 57% of atoms held and Al outermost. Its indices are those of the usual four-atom cell, whose a is √2 times that one. In rev-vdW-DF2 it had the lowest surface energy, by only 1 to 3%, of 8 endings of 5 low-index faces that aren't polar, each in its smallest cell, at chemical potentials midway between those of the film's equilibria with its two neighbouring solids. In rev-vdW-DF2's tests of this slab with Cl, CO and an adatom, a finer k-mesh than the energies' moved an energy of adsorption by up to 0.02 eV (1.3%), a wider cell (where the site was the same) by 0.02 eV (1.4%), and more held layers by 0.09 eV (6.0%), where the percentages are of those energies' mean size. The film is taken to be this form of the crystal, though it may grow in another, or be amorphous. The clean slab has no moment in rev-vdW-DF2, but r²SCAN+rVV10 has a magnetic state that is 5 meV an atom lower, which isn't used.", "method": "Plane-wave PAW DFT. rev-vdW-DF2 made the structures and vibrations, from starts that learned potentials proposed, and r²SCAN+rVV10, optB88-vdW and RPBE are single points on those structures. optB88-vdW is close kin to rev-vdW-DF2, so their agreement shows little, and RPBE has no dispersion, so it binds large fragments too weakly. A star marks what is adsorbed. Each fragment is alone in its cell on a clean face, where a film that grows is crowded and rough. Energies are electronic, with no zero-point energy unless they say so. The slab is Al48Ti36, with its lowest 48 atoms held, in a cell of 1.37 nm² by 25 Å, with a dipole correction. Its k-mesh is 2×2 shifted for structures and 3×3 for energies, which are extrapolated from a Gaussian smearing of 0.2 eV. Each energy had a search for lower electronic states. rev-vdW-DF2's also tested for a magnet, and the other methods have spin only where it found one. Free molecules and solids were relaxed in rev-vdW-DF2 too, in cells and meshes of their own, and each method has one cutoff for them and the slab. Atoms count as bonded within 1.22 times the sum of their covalent radii plus 0.1 Å, and hollows of different stacking aren't told apart. Wavenumbers are with the slab held still, so by the reduced mass the stretch of a bond to one of its atoms is too low, by up to about half where that atom is much the lighter.", "search": "The learned potential PET-MAD relaxed 112 starts, which were made by docking it at random sites. It then tried 64 changes to the lowest. Another learned potential relaxed 144 more starts. DFT relaxed 5 of the proposed structures.", "known_errors": ["Against 9 binding energies of H, O and small molecules on Ru, Rh and Ir, derived from measurements, the mean absolute error was 0.33 eV (29% of the mean size) in rev-vdW-DF2, 0.49 (43%) in r²SCAN+rVV10, 0.33 (29%) in optB88-vdW and 0.29 (25%) in RPBE. In rev-vdW-DF2, all of them were too strong. RPBE's error is mostly that of NH₃ and two alkanes, which it binds too weakly or not at all. In rev-vdW-DF2, 7 differences between them of over 0.2 eV (0.61 on average) were 25% off, and 100% had the right sign. So rev-vdW-DF2 missed our pass mark (0.2 eV and 25%, with differences under 50% off and 85% right in sign). Trends between faces are barely tested. No measured case had a halogen, a precursor or a large ligand, or was on Mo or a compound.", "A random 75 early fragments were searched again, about three times as hard and from another seed. In rev-vdW-DF2 that found a state over 0.1 eV lower (3% of a mean formation energy) in 6 of them, by at most 0.8 eV. The larger ones among them had had about 50 to 65 starts on PET-MAD, where later ones have 112."], "first_starts_that_became_something_else_on_PET-MAD": {"CH3CH2CC* + H*": 1}, "formation_energy_eV": {"reaction": "4 CH4(g) → CH3CH2CHC* + 5 H2(g)", "rev-vdW-DF2": 3.09, "r²SCAN+rVV10": 3.53, "optB88-vdW": 3.04, "RPBE": 4.29, "range": "1.25 eV, 36% of their mean size (0.49 eV without RPBE)", "signs": "agree"}, "in_rev-vdW-DF2": {"bonded": "C to 2 Al and 2 Ti; C to 1 Al", "bonds_to_the_slab_Å": {"C1–Ti(s)": [2.03, 2.23], "C1–Al(s)": [2.11, 2.12], "C2–Al(s)": [2.11]}, "own_bonds_Å": {"C1–C2": 1.46, "C2–C4": 1.52, "C4–C7": 1.53}, "bader_charge_e": -2.02, "bader_charges_e": {"C1": -1.61, "C2": -0.41, "C4": 0.05, "C7": 0.03}, "work_function_eV": {"clean": 4.29, "with_it": 4.17}, "d_band_centre_of_the_bonded_atoms_when_clean_eV": 1.13, "largest_move_of_a_slab_atom_Å": 0.25, "poses_and_their_eV_above_it_on_the_structures_mesh": [["C to 2 Al and 2 Ti; C to 1 Al", 0.0], ["C to 2 Al and 2 Ti; C to 1 Al", 0.13], ["C to 2 Al and 2 Ti; C to 1 Al", 0.28]], "structure_Å": "C1 0.00 0.00 0.33; C2 -0.55 -0.18 1.67; H3 -0.47 -1.19 2.12; C4 -0.49 0.92 2.71; H5 0.54 0.95 3.14; H6 -0.63 1.90 2.21; C7 -1.50 0.75 3.84; H8 -1.39 1.53 4.60; H9 -2.53 0.79 3.44; H10 -1.38 -0.23 4.33; Ti(s) 0.05 1.25 -1.27; Ti(s) 0.05 -1.50 -1.32; Al(s) -2.10 -0.12 0.23; Al(s) 2.10 -0.12 0.06"}, "run_times": ["a search for a fragment's poses with the learned potential PET-MAD (94 atoms): 648 s on 16 vCPUs (AMD EPYC).", "relaxations with a learned potential, and not DFT (94 atoms): 28 s on one shared H100.", "rev-vdW-DF2 relaxation of a slab, 6 runs (84 to 94 atoms): 24 to 1,222 s each on 16 vCPUs (AMD EPYC, Intel Xeon).", "rev-vdW-DF2 single point on a slab, with a search for lower electronic states, 3 runs (84 to 94 atoms): 22 to 715 s each on 16 vCPUs (AMD EPYC, Intel Xeon).", "r²SCAN+rVV10 single point on a slab, with a search for lower electronic states, 2 runs (84 to 94 atoms): 85 to 463 s each on 16 vCPUs (AMD EPYC, Intel Xeon).", "optB88-vdW single point on a slab, with a search for lower electronic states, 2 runs (84 to 94 atoms): 35 to 44 s each on 16 vCPUs (AMD EPYC).", "RPBE single point on a slab, with a search for lower electronic states, 2 runs (84 to 94 atoms): 26 to 146 s each on 16 vCPUs (AMD EPYC, Intel Xeon).", "rev-vdW-DF2 force constants of an adsorbate by finite differences in the DFT code, 2 runs (94 atoms): 892 to 910 s each on 16 vCPUs (Intel Xeon)."]}